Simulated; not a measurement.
{"formula": "CsAgTe", "space_group": "P-6m2", "property": "refractive index and optical absorption", "method": {"name": "r²SCAN+rVV10 by independent particles, moved to HSE06's gap, without excitons, local fields, phonons or spin–orbit coupling", "program": "dft", "known_error": "In our tests on 54 crystals with direct gaps over 1.2 eV, it missed the refractive index measured below the gap by 3% on average, while Abbe numbers were about a quarter too high, and absorption near the edge was often only half the measured."}, "notes": ["If p, d or f levels of Te form a band edge, spin–orbit coupling mixes them, which can shrink the spread between polarisations.", "The onsets share the error of HSE06's gap. In our tests on 80 compounds of Cu or Ag, HSE06 missed the measured gap by 0.35 eV on average, and was usually too narrow.", "The remaining notes are on the crystal's structure and ground state.", "r²SCAN+rVV10 puts Cu's and Ag's filled d levels too high, so such a compound's gap is typically 0.6 to 1.1 eV too narrow, and can close.", "With spin–orbit coupling a gap in r²SCAN+rVV10 is usually too narrow, so it needn't be nearer the real one than the gap without."], "caution": "Some of these results are doubtful; see the notes after them.", "structure": {"cell": {"a": 4.802, "c": 5.504}, "sites": [["Cs", "1a", 0, 0, 0], ["Ag", "1d", "1/3", "2/3", 0.5], ["Te", "1f", "2/3", "1/3", 0.5]], "relaxed_in": "r²SCAN+rVV10", "starting_structure": "a calculated one from the Alexandria database"}, "values": {"refractive_index_at_long_wavelengths": 2.47, "electronic_permittivity": 6.1, "refractive_index_at_589_nm": 2.72, "refractive_index_at_589_nm_by_polarisation": {"across c": 2.95, "along c": 2.23}, "birefringence_at_long_wavelengths": 0.517, "birefringence_at_589_nm": 0.721, "abbe_number": null, "onset_of_direct_absorption_at_1_per_μm_eV": 1.51, "onset_above_band_gap_eV": 0.13, "onset_of_direct_absorption_at_10_per_μm_eV": 2.24, "direct_absorption_at_589_nm_per_μm": 8.3, "efficiency_of_an_ideal_solar_cell_0.5_μm_thick_by_direct_absorption_percent": 28.3}, "ground_state": {"method": "r²SCAN+rVV10", "program": "dft", "energy_above_hull_meV_per_atom": 0, "magnetic_order": "none"}, "notes_on_the_results": {"notes": ["Every transition is moved up by 0.49 eV, which makes the least direct gap 1.50 eV, as in HSE06. The band gap in HSE06 is 1.38 eV, and without phonons nothing is absorbed between the two.", "The transition across r²SCAN+rVV10's least direct gap, at Γ, is allowed: its Kane energy 2|p|²/m is 6.86 eV, as a mean over polarisations (10 across c and 0.00 along c). That is summed over the 2 transitions within about 0.03 eV of the lowest.", "Some polarisation reaches 1 per μm at 1.50 eV, and at 2.96 eV all of them do, a spread of 1.46 eV. By axis, it is first reached at 1.50 eV across c and 2.96 eV along c.", "Up to 8 eV, the mean ε₂, smoothed by 0.1 eV, has peaks of 8.4 at 3.9 eV and 7.8 at 4.9 eV.", "Light of 589 nm lies above the direct gap, so the index there is the real part of a complex one, which we haven't tested and which can change fast with the wavelength. The mean index doesn't rise from 656 nm to 486, where it is 2.75 and 2.59, so it has no Abbe number.", "Sunlight (AM1.5G) offers 33.6 mA/cm² above the band gap of 1.38 eV, of which a film 500 nm thick on a mirror, with no reflection at its front, absorbs 28.4 by direct transitions. With only the radiative loss of a perfect absorber with that gap, a film's efficiency would be 28.3%.", "Spin–orbit coupling, which is left out, narrows the least direct gap by 0.19 eV, and may move the onsets by as much. The absorption at 589 nm could then be much stronger."]}, "run_times": {"this_property": ["HSE06 single point with band energies (3 atoms, 180 k-points, bands at 1 k-point): 12 s on 16 vCPUs (Intel Xeon).", "HSE06 single point (3 atoms, 180 k-points): 13 s on 16 vCPUs (Intel Xeon).", "r²SCAN+rVV10 single point with independent-particle optics (3 atoms, 448 k-points, 42 bands, k·p interpolation between the k-points): 19 s on 4 vCPUs (Intel Xeon).", "r²SCAN+rVV10 single point with independent-particle optics (3 atoms, 448 k-points, 1 k-point for the optics, 6 empty bands): 13 s on 4 vCPUs (Intel Xeon).", "Together these used 8.8 vCPU-minutes."]}}